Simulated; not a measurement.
{"material": "amorphous Sb₅₈Se₂₂Te₂₀", "family": "selector and phase-change alloys", "design": {"base": "Sb", "second": "Te", "second_percent": 20, "third": "Se", "third_percent": 22, "fourth": null, "fourth_percent": 0}, "nominal_atomic_percent": {"Sb": 58.0, "Se": 22.0, "Te": 20.0}, "method": "One cell of this glass, which learned potentials quenched from the melt and DFT then relaxed. One cell's values scatter about the glass's. The melts were cooled under a load, which was chosen to bring six trial glasses near their measured densities. So fast a quench leaves more disorder than a real glass has, and the composition may really crystallise or unmix. VASP then calculated the cells in r²SCAN+rVV10 at one k-point, without spin. A cell counts as relaxed if no force is over 0.15 eV/Å. A learned potential proposes how the ions follow a strain or a field, and directions in which it slides are pinned. That can leave one cell's modulus a fifth too high. The moduli are Voigt's averages, an upper bound. Neighbours are counted within 0.4 Å of the sum of their covalent radii but not across four-membered rings, and their means are over the atoms. The mean bond length averages each kind of bond's median. The formation energy is from the elements' crystals and molecules, whose runs had their own cutoff and k-meshes, with no correction. The electrons' responses are plain r²SCAN's. The spectrum is of independent electrons on a finer mesh, with the empty bands raised by HSE06's shift. Tauc's line is fitted where α is 100,000 to 400,000 per cm. The index is at 1550 nm, from that spectrum alone. The index leaves out the defects' absorption, below the Tauc gap or under 0.25 eV in r²SCAN. A nearly gapless cell's index can be a fifth from the others'.", "check_against_measurements": {"summary": "Against measurements on chalcogenide films and glasses, this method's mean error, and its root-mean-square error in a change, were: density 3% low and 4% (32 cases, and 1 with no value); Young's modulus 14% low and 20% (32 cases); index 7% high and 11% (18 cases); dielectric constant κ 4% high and 24% (8 cases, and 2 with no value); Tauc gap 22% low and 29% (27 cases). Over amorphous materials of all sorts, they were 1% high and 2% for 50 bond lengths, and 1% high and 13% for 53 coordination numbers. Between like materials the Tauc gap did no better than predicting no change. There were too few cases to judge dielectric constant κ. No formation energy or thermal conductivity was compared.", "properties": {"density": {"bar": "met", "least_change_taken_as_resolved": "10%"}, "Young's modulus": {"bar": "missed, with an error in a change of 20%, against a bar of 13% and 44% for predicting no change", "least_change_taken_as_resolved": "22%"}, "refractive index": {"bar": "missed, with an error in a change of 11%, against a bar of 3.5% and 22% for predicting no change", "least_change_taken_as_resolved": "13%"}, "mean bond length": {"bar": "missed, with an error in a change of 2.7% among films, against a bar of 2% and 22% for predicting no change", "least_change_taken_as_resolved": "4%"}, "mean coordination number": {"bar": "missed, with an error in a change of 13% (15% among films), against a bar of 10% and 69% for predicting no change", "least_change_taken_as_resolved": "17%"}}, "failed": {"Tauc gap, between like materials": "an error in a change of 29%, against a bar of 9% and 24% for predicting no change"}}, "atoms_in_the_cell": {"Sb": 58, "Se": 22, "Te": 20}, "density_g_per_cm3": 5.805, "youngs_modulus_gpa": 25.301, "mean_coordination": 2.66, "mean_bond_length_angstrom": 2.821, "formation_energy_ev_per_atom": -0.012, "refractive_index": 5.089, "tauc_gap_ev": 0.526, "bulk_modulus_gpa": 19.983, "shear_modulus_gpa": 9.815, "hse06_gap_between_levels_at_gamma_ev": 0.321, "failures": ["It gave no response to a field. Its gap in r²SCAN is under 0.25 eV, which is too narrow for a finite field."], "structure_from_the_learned_potential": {"cubic_cell_side_angstrom": 14.573, "positions_angstrom": {"Sb": [[3.189, 2.434, 11.615], [3.418, 14.229, 4.43], [1.909, 3.429, 3.096], [1.691, 14.542, 11.327], [2.027, 9.642, 4.709], [14.044, 3.854, 1.591], [2.091, 7.527, 9.494], [3.133, 11.255, 13.132], [14.176, 7.208, 12.024], [9.28, 7.842, 5.179], [7.085, 2.336, 11.364], [3.432, 12.952, 9.717], [13.085, 1.438, 5.823], [5.652, 10.63, 5.977], [4.606, 1.906, 3.018], [11.82, 10.427, 2.557], [11.543, 6.098, 11.243], [5.918, 9.36, 13.958], [10.066, 11.767, 8.863], [8.889, 3.778, 5.222], [4.766, 1.508, 13.852], [3.371, 2.605, 7.762], [7.959, 13.543, 3.451], [9.983, 0.387, 14.105], [3.719, 7.609, 12.054], [7.144, 7.238, 2.41], [2.369, 0.627, 0.711], [5.595, 2.115, 5.833], [12.363, 14.096, 9.63], [12.932, 5.896, 8.464], [7.478, 12.944, 8.558], [11.524, 4.815, 13.911], [12.834, 9.648, 6.756], [1.01, 13.143, 13.749], [12.337, 8.013, 1.033], [0.055, 1.365, 9.466], [10.499, 3.324, 10.37], [3.792, 12.928, 1.835], [7.946, 4.154, 9.245], [10.847, 13.89, 3.455], [1.179, 3.754, 5.841], [13.676, 0.981, 1.451], [4.984, 5.075, 11.702], [7.283, 6.785, 14.165], [11.241, 11.996, 6.275], [6.694, 7.561, 8.354], [11.488, 11.193, 12.359], [5.72, 4.81, 2.876], [3.108, 6.047, 2.96], [7.022, 10.996, 10.703], [8.918, 0.526, 9.999], [9.698, 8.347, 11.305], [8.411, 10.825, 14.572], [13.63, 9.539, 13.569], [13.306, 3.316, 12.11], [3.188, 5.914, 5.841], [1.824, 9.345, 0.699], [4.496, 8.893, 1.928]], "Se": [[6.47, 4.865, 5.502], [7.675, 6.751, 10.993], [2.636, 6.945, 14.278], [5.638, 8.064, 5.805], [10.526, 0.694, 5.649], [13.435, 12.069, 10.878], [11.095, 1.53, 2.038], [8.005, 2.153, 7.449], [9.287, 13.401, 11.984], [5.469, 13.955, 5.945], [3.17, 11.191, 6.469], [11.82, 8.35, 4.683], [14.141, 8.542, 9.804], [2.188, 10.786, 10.77], [14.263, 0.158, 3.93], [5.557, 10.898, 3.309], [12.006, 3.37, 8.238], [13.283, 13.291, 7.275], [5.288, 9.576, 9.292], [14.435, 10.961, 5.167], [9.631, 8.042, 14.009], [1.413, 7.719, 6.474]], "Te": [[0.251, 7.756, 2.499], [5.03, 1.187, 9.651], [8.998, 10.308, 2.729], [5.32, 12.941, 12.032], [13.739, 5.695, 5.379], [9.104, 3.318, 13.567], [12.214, 3.71, 4.108], [7.594, 1.768, 3.0], [9.571, 5.864, 2.988], [4.554, 5.566, 8.818], [1.202, 11.886, 2.239], [0.895, 4.959, 9.361], [7.33, 13.464, 0.702], [1.764, 0.197, 7.439], [4.563, 4.224, 0.002], [9.833, 5.858, 7.09], [9.469, 9.117, 8.115], [12.655, 0.716, 12.906], [11.825, 12.51, 0.356], [1.079, 3.716, 13.593]]}}, "structure_relaxed_by_dft": {"cubic_cell_side_angstrom": 14.808, "positions_angstrom": {"Sb": [[3.357, 2.305, 11.792], [3.158, 14.344, 4.536], [1.851, 3.682, 3.428], [1.818, 14.698, 11.417], [1.865, 9.912, 4.772], [14.611, 3.915, 1.34], [2.276, 7.259, 9.692], [3.016, 11.082, 12.707], [14.271, 7.323, 12.227], [9.569, 7.793, 5.18], [7.283, 2.363, 11.378], [3.395, 13.142, 9.526], [13.393, 1.697, 5.775], [5.526, 10.761, 6.228], [4.101, 1.948, 3.227], [12.048, 10.744, 2.527], [11.65, 6.301, 11.449], [5.93, 9.874, 14.555], [10.18, 11.906, 9.038], [9.038, 3.663, 5.299], [4.851, 1.412, 14.068], [3.532, 2.586, 7.906], [8.222, 14.089, 3.543], [10.212, 0.486, 14.283], [3.827, 7.556, 12.344], [7.238, 7.324, 2.53], [2.476, 0.437, 0.584], [5.571, 2.071, 5.806], [12.562, 14.18, 9.828], [13.084, 5.82, 8.519], [7.55, 13.037, 8.74], [11.655, 4.985, 14.056], [12.989, 9.907, 6.802], [1.177, 13.172, 13.778], [12.658, 8.307, 1.037], [14.786, 1.303, 9.759], [10.754, 3.141, 10.479], [3.753, 13.072, 1.972], [8.228, 4.111, 9.254], [11.154, 14.259, 3.456], [1.134, 4.016, 6.266], [14.005, 1.025, 1.416], [5.269, 5.055, 12.178], [7.16, 7.23, 14.448], [11.367, 12.252, 6.452], [6.8, 7.601, 8.617], [11.693, 11.246, 12.624], [5.838, 4.861, 3.07], [3.26, 6.191, 3.348], [7.052, 11.043, 10.776], [9.084, 0.489, 10.107], [9.739, 8.52, 11.538], [8.544, 11.156, 0.154], [13.948, 9.76, 13.738], [13.433, 3.45, 12.256], [3.14, 6.291, 6.251], [2.033, 9.449, 0.733], [4.639, 9.151, 2.256]], "Se": [[6.757, 5.034, 5.587], [7.723, 6.863, 11.159], [2.942, 6.987, 14.694], [5.339, 8.22, 6.036], [10.876, 0.773, 5.662], [13.604, 12.153, 11.116], [11.465, 1.669, 2.047], [8.203, 2.123, 7.49], [9.355, 13.78, 12.251], [5.401, 14.232, 5.896], [3.058, 11.515, 6.525], [12.041, 8.622, 4.694], [14.625, 8.433, 9.949], [1.991, 11.057, 10.311], [14.589, 0.336, 3.942], [5.673, 11.171, 3.611], [12.328, 3.27, 8.354], [13.476, 13.424, 7.508], [5.289, 9.572, 9.495], [14.486, 11.241, 5.122], [9.608, 8.178, 14.215], [1.26, 8.095, 6.601]], "Te": [[0.328, 7.935, 2.437], [5.165, 1.082, 9.767], [9.231, 10.527, 2.807], [5.188, 12.868, 12.007], [13.915, 5.86, 5.544], [9.298, 3.382, 13.63], [12.5, 3.873, 4.088], [7.868, 2.042, 3.034], [9.718, 5.933, 2.955], [4.905, 5.386, 9.231], [1.153, 11.986, 2.129], [0.9, 4.783, 9.444], [7.586, 13.838, 0.79], [1.667, 0.364, 7.591], [4.324, 4.039, 0.142], [10.145, 5.931, 7.177], [9.651, 9.229, 8.318], [12.949, 0.852, 13.157], [11.991, 12.714, 0.302], [1.198, 3.889, 13.613]]}}, "run_times": ["melt and quench on a learned NEP in LAMMPS, and an anneal on PET-MAD-S 1.6, 6 runs (100 atoms): 887 to 1,460 s each on 4 vCPUs (AMD EPYC).", "r²SCAN+rVV10 relaxation in VASP, 6 runs (100 atoms): 766 to 1,799 s each on 16 vCPUs (AMD EPYC, Intel Xeon).", "r²SCAN response to a field in VASP, with no result, 3 runs: 121 to 11,056 s each on 16 vCPUs (AMD EPYC).", "r²SCAN+rVV10 elastic constants in VASP, 6 runs (100 atoms): 1,102 to 1,666 s each on 16 vCPUs (AMD EPYC, Intel Xeon).", "HSE06 levels in VASP, 4 runs (100 atoms): 157 to 254 s each on 16 vCPUs (AMD EPYC, Intel Xeon).", "r²SCAN optical spectrum in VASP, 4 runs (100 atoms): 537 to 989 s each on 16 vCPUs (AMD EPYC, Intel Xeon).", "r²SCAN response to a field in VASP (100 atoms): 5,670 s on 16 vCPUs (AMD EPYC)."]}